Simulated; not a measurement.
{"formula": "Fe2Sb3Te", "space_group": "Pm", "property": "Bader charges", "method": {"name": "r²SCAN, with Bader's analysis of the density", "program": "our DFT code", "known_error": "In our tests on over 100 crystals, our DFT code's and VASP's mean charges of an element differed by 0.01 e in the median, and by about 0.3 e at most, in perchlorates, where our DFT code's match a calculation with all the electrons."}, "notes": ["Sites are numbered by element in the order of the structure's list, and are given only where an element's atoms differ by 0.05 e or more.", "A Bader charge is not an oxidation state: in a salt it's usually smaller, and in an alloy it also counts how the atoms share the space.", "Our own script averages the atoms' charges, and gives any maximum of the density on a bond between two like atoms of a non-metal or metalloid to those atoms.", "Electrons between the atoms, as in an electride, count as an atom's unless the density has a maximum there.", "The values leave out spin–orbit coupling.", "The remaining notes are on the crystal's structure and ground state.", "r²SCAN can give a metal moments that are too large, or that the real one lacks, and can choose the wrong order.", "r²SCAN puts the magnetic metals Cr, Fe and Co too low in energy beside many of their compounds, so this crystal's energy above the hull may be too high."], "values": {"mean_charges_e": {"Fe": 0.14, "Sb": 0.0, "Te": -0.27}, "charges_of_unlike_sites_e": {"Sb1": -0.05, "Sb2": -0.04, "Sb3": 0.07}, "mean_basin_volumes_Å3": {"Fe": 13.0, "Sb": 24.7, "Te": 26.3}}, "structure": {"cell": {"a": 5.578, "b": 3.491, "c": 6.497, "beta": 90.58}, "sites": [["Fe", "1a", 0, 0, 0], ["Fe", "1b", 0.4942, 0.5, 0.496], ["Sb", "1a", 0.1937, 0, 0.6414], ["Sb", "1a", 0.7994, 0, 0.3553], ["Sb", "1b", 0.704, 0.5, 0.8483], ["Te", "1b", 0.3011, 0.5, 0.1377]], "relaxed_in": "r²SCAN", "starting_structure": "a calculated one from the Open Quantum Materials Database"}, "ground_state": {"method": "r²SCAN", "program": "our DFT code", "energy_above_hull_meV_per_atom": 76, "magnetic_order": "ferrimagnetic"}, "repeats": [{"of": "Bader's analysis", "report": ["The program critic2 divided VASP's r²SCAN density of our DFT code's structure among the atoms by Bader's method.", "Bader charges, in e, as each element's mean: Fe +0.13, Sb +0.00 and Te −0.26.", "Where an element's atoms differ, their charges by site are: Sb1 −0.04, Sb2 −0.03 and Sb3 +0.08."]}], "run_times": {"this_property": ["Our DFT code, r²SCAN single point with Bader charges (6 atoms, 672 k-points, spin-polarised): 84 s on 16 vCPUs (AMD EPYC)."]}}